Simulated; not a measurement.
{"formula": "MnAl", "space_group": "Pmma", "property": "magnetic moments under pressure", "method": {"name": "r²SCAN, from cells of slightly less and more volume with the shape and atoms relaxed, at 0 K", "program": "dft", "known_error": "In our tests of r²SCAN on three strongly magnetic metals, the net moment's fall with pressure was within 12% of the measured one in two of them, but three times too small in YFe₂, and in 29 crystals whose d ln m/d ln V was 1 or more, another meta-GGA found no magnetic order in half, and typically differed by a factor of two in the rest."}, "notes": ["r²SCAN can give V, Cr or Mn moments that are too large, or that the real metal lacks, and may then make it far too soft. In one test, on ten metals in which a third or more of the atoms were of those elements and had at least 1 μB, three bulk moduli were 24 to 43% below the measured ones, and the rest within 18%.", "The remaining notes are on the crystal's structure and ground state.", "r²SCAN can give a metal moments that are too large, or that the real one lacks, and can choose the wrong order.", "r²SCAN's large moments on Mn made several metals' volumes over 5% too large in our tests."], "caution": "The crystal's structure or ground state is in some doubt; see the notes after the results.", "values": {"log_moment_slope_with_log_volume": 0.99, "hydrostatic_bulk_modulus_GPa": 88.7}, "structure": {"cell": {"a": 4.36, "b": 2.838, "c": 4.546}, "sites": [["Mn", "2e", 0.25, 0, 0.1928], ["Al", "2f", 0.25, 0.5, 0.6932]], "relaxed_in": "r²SCAN", "starting_structure": "a calculated one from the Open Quantum Materials Database"}, "ground_state": {"method": "r²SCAN", "program": "dft", "energy_above_hull_meV_per_atom": 32, "magnetic_order": "antiferromagnetic"}, "notes_on_the_results": {"notes": ["With 2% less and more volume (steps of 0.02 in ln V), and the shape and atoms relaxed, in the same magnetic order, the pressure changes by +1.81 and −1.73 GPa, which is a bulk modulus of 88.7 GPa. Each 1% of volume changes a by 0.34%, b by 0.26% and c by 0.40%.", "The integral of the spin density's size, which is 1.83 μB per atom, changes by −2.07% when squeezed and by +1.89% when stretched, so d ln m/d ln V is 0.99.", "The remaining notes are on the crystal's structure and ground state.", "The crystal lies 32 meV per atom above another structure of this formula, one from the Materials Project in space group P4/mmm."]}, "run_times": {"this_property": ["r²SCAN relaxation in a fixed cell, 6 runs (8 atoms, 768 k-points, spin-polarised): from 9 s (3 steps) to 19 s (4 steps) on 16 vCPUs (AMD EPYC), summing to 76 s."]}}